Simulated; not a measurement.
{"formula": "ZrCuAl", "space_group": "Imma", "property": "optical response and colour of a metal", "method": {"name": "r²SCAN", "program": "dft", "known_error": "In our tests on 21 metals, its reflectance near 633 nm missed the measured one by 4 percentage points in the median, but by 19 to 28 in copper, TiN and AuAl₂, and in an earlier test by 38 in VN."}, "notes": ["The spectrum is that of independent particles, without local fields or spin–orbit coupling. The free electrons' damping isn't calculated, but taken as 0.1 eV. The transitions between bands are smeared by 0.1 eV, and their lifetimes, which would smooth peaks and dips, are left out.", "A reflectance is a flat surface's at normal incidence, and the colour is that of its mirror reflection in daylight. They and ε are means over polarisations. The film is free-standing and has that mean ε, and the sunlight is AM1.5G. The sphere is far smaller than the wavelength, and a value for a range is a mean over photon energy.", "r²SCAN puts the filled d bands of Cu too high, so any transitions from them begin too low, in a true metal by some tenths of an eV. These are the figures of the magnetic order that is given, and can change much with that order. The plasma energy and colour can be far off if the moments are false.", "The lowest plasmon is taken as the first energy at which ε₁ rises through zero with an ε₂ under 2, or under 5 if that zero is sharp. The strongest peak of energy loss can lie far higher. Over 8 eV ε₁ often grazes zero, so the plasmon can be many eV wide, and another zero could have counted. Its energy hasn't been tested against measurement.", "The remaining notes are on the crystal's structure and ground state.", "r²SCAN can give a metal moments that are too large, or that the real one lacks, and can choose the wrong order."], "structure": {"cell": {"a": 5.16, "b": 5.242, "c": 7.204}, "sites": [["Zr", "4e", 0, 0.25, 0.6248], ["Cu", "4c", 0.25, 0.25, 0.25], ["Al", "4a", 0, 0, 0]], "relaxed_in": "r²SCAN", "starting_structure": "a calculated one from the Materials Project"}, "values": {"unscreened_plasma_energy_of_free_electrons_eV": 3.79, "least_unscreened_plasma_energy_over_polarisations_eV": 3.44, "polarisation_of_plasmon_and_onset": "along b", "lowest_plasmon_eV": 16.2, "interband_onset_eV": null, "reflectance_percent": {"450 nm": 43, "550 nm": 53, "633 nm": 57, "650 nm": 58}, "permittivity_at_633_nm": {"ε1": -4.3, "ε2": 18}, "interband_ε2": {"0.5 eV": 56, "0.75 eV": 47, "1 eV": 40, "1.25 eV": 34, "1.5 eV": 28, "2 eV": 17, "3 eV": 12, "5 eV": 8.6}, "plasmonic_quality_−ε1/ε2_at_633_nm": 0.24, "colour_CIELAB": {"L*": 78, "a*": 1, "b*": 9, "C*": 10}, "sunlight_absorbed_by_an_opaque_piece_percent": 41, "daylight_through_a_10_nm_film_percent": 30, "width_of_hyperbolic_range_eV": 0.0, "absorption_of_a_small_sphere_in_water_um2_per_um3": {"400 to 700 nm": 19, "700 to 1350 nm": 4.9}, "mean_interband_ε2_from_800_to_2500_nm": 40}, "ground_state": {"method": "r²SCAN", "program": "dft", "energy_above_hull_meV_per_atom": 17, "magnetic_order": "ferromagnetic"}, "notes_on_the_results": {"notes": ["The free electrons' plasma energy is 3.79 eV (3.4 along a, 4.2 along b and 3.7 along c). The plasmon is given for light polarised along b, where the crystal conducts best. That polarisation's ε₁ first rises through zero at 2.69 eV, but with an ε₂ of 11 that is too damped to count as a plasmon. The lowest zero that is sharp, or has little loss, is the plasmon at 16.20 eV.", "For light polarised along b, the ε₂ of the transitions between bands is already over 1 at 0.3 eV, the lowest energy that is looked at, so no onset is given. A clear window, in which it stays under 1 just above the plasmon, is looked for only where the plasmon lies under 5 eV.", "At 633 nm, depending on the polarisation, it reflects 59% along a, 58% along b and 55% along c, a contrast of 4 points.", "The absorption of a small sphere of it in water has no strong, clear peak between 0.5 and 5 eV, but rises to 48 μm² per μm³ by 5 eV. The sphere's plasmon needs ε₁ near −3.5 and a small ε₂.", "From 3.31 eV to 4.31 eV, ε₁ is negative for one polarisation and positive for another, and that is the widest of several such stretches. But to count as hyperbolic it has to be larger in size than ε₂ in both, and no such range is 0.05 eV wide. Within that stretch it comes nearest at 3.64 eV, where ε is −0.62 + 11i along a, 1.5 + 10i along b and −0.14 + 11i along c.", "The remaining notes are on the crystal's structure and ground state.", "The crystal lies 17 meV per atom above another structure of this formula, one from Alexandria in space group P-62m."]}, "run_times": {"this_property": ["r²SCAN single point with independent-particle optics (6 atoms, 10×10×10 k-mesh, 76 bands, k·p interpolation between the k-points, spin-polarised): 50 s on 16 vCPUs (Intel Xeon)."]}}